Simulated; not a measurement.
{"formula": "CuCr3(PO4)4", "space_group": "Pm", "property": "magnetic ground state among collinear orders", "method": {"name": "r²SCAN+U (U = 3 eV on Cu and 1 eV on Cr)", "program": "dft", "known_error": "On oxides and halides with a U in our tests, it told rightly whether a magnet has a net moment or is an antiferromagnet in 158 of 184, missed measured ordered moments by 0.3 μB on average, and gave an order to 10 of 11 that really have none. Its competing phases and elements may have used one too. Put on one zero, their energies agreed within 0.13 meV per atom in nine of ten, but about one magnetic run in fifty ended in another state."}, "notes": ["The moments are spins alone, and a site's is that within a sphere whose radius is about 0.4 of its atom's shortest bond.", "A label such as Cr1 counts that element's sites, in the structure's order.", "In our tests on ten oxides and oxychlorides of divalent Cu, the gap in r²SCAN with a U missed measured ones by 0.4 eV on average, and was from 1.0 too narrow to 0.4 too wide."], "caution": "Some of these results are doubtful; see the notes after them.", "values": {"magnetic_order": "ferromagnetic", "kind_of_order_is_decided_in_this_method": false, "net_moment_μB_per_formula_unit": 9.0, "magnetisation_T": 0.4, "site_moments_μB": {"Cu": 0.73, "Cr1": 2.39, "Cr2": 1.86, "Cr3": 2.4, "O4": 0.03, "O11": -0.06}, "list_of_orders": [{"order": "spins opposed in none of the Cr2–Cu pairs at 3.66 Å, all of the Cr1–Cr3 pairs at 3.70 Å, none at 3.72 Å and none of the Cr1–Cu pairs at 5.09 Å", "energy_meV_per_magnetic_atom": -0.1}, {"order": "parallel spins", "energy_meV_per_magnetic_atom": 0}, {"order": "spins opposed in none of the Cr2–Cu pairs at 3.66 Å, none of the Cr1–Cr3 pairs at 3.70 Å, all at 3.72 Å and all of the Cr1–Cu pairs at 5.09 Å", "energy_meV_per_magnetic_atom": 0.0}, {"order": "Cr opposed to Cu (spins opposed in all of the Cr2–Cu pairs at 3.66 Å, none of the Cr1–Cr3 pairs at 3.70 Å, none at 3.72 Å and all of the Cr1–Cu pairs at 5.09 Å)", "energy_meV_per_magnetic_atom": 3.1}]}, "structure": {"cell": {"a": 4.711, "b": 5.684, "c": 9.719, "beta": 91.1}, "sites": [["Cu", "1a", -0.0378, 0, 0.0171], ["Cr", "1a", 0.3289, 0, 0.5282], ["Cr", "1b", 0.4399, 0.5, 0.0755], ["Cr", "1b", 0.8272, 0.5, 0.5677], ["P", "1a", 0.4656, 0, 0.2105], ["P", "1a", 0.7748, 0, 0.7093], ["P", "1b", 0.2601, 0.5, 0.3861], ["P", "1b", 1.0063, 0.5, 0.8908], ["O", "1a", 0.0901, 0, 0.6845], ["O", "1a", 0.1483, 0, 0.1893], ["O", "1a", 0.55, 0, 0.3611], ["O", "1a", 0.7171, 0, 0.8606], ["O", "1b", 0.0512, 0.5, 0.7376], ["O", "1b", 0.1896, 0.5, 0.2333], ["O", "1b", 0.5778, 0.5, 0.409], ["O", "1b", 0.6942, 0.5, 0.9232], ["O", "2c", 0.1107, 0.291, 0.4635], ["O", "2c", 0.1743, 0.2978, 0.9656], ["O", "2c", 0.6047, 0.2174, 0.1361], ["O", "2c", 0.6173, 0.2088, 0.6312]], "relaxed_in": "r²SCAN+U (U = 3 eV on Cu and 1 eV on Cr)", "starting_structure": "a calculated one from the Alexandria database"}, "ground_state": {"method": "r²SCAN+U", "program": "dft", "energy_above_hull_meV_per_atom": 49}, "notes_on_the_results": {"notes": ["By their coarse meshes of k-points, the list's energies can be several meV off.", "The magnetic order is undecided, since the lowest states are too close to rank with confidence. One of them has opposed spins and no net moment, and the values are for another.", "No state is clearly lower than this one, of those found from 55 collinear starts. The list's distances and energies, per Cu or Cr atom, are from rougher runs with fewer k-points, on the structure relaxed from parallel spins. With the full k-points, and relaxed only where that promised a gain, the best other state lies 0.1 meV per Cu or Cr atom lower. That is so slight that parallel spins are shown by convention. The gap depends on the order: in r²SCAN+U and on the same k-points, another state, with opposed spins and no net moment, has a gap that is 0.08 eV wider. In the rougher runs, an opposed order at +3.4 meV per Cu or Cr atom has a gap in r²SCAN+U that is 0.22 eV wider than parallel spins'. The list leaves out further states, from +0.6 up.", "The electrons with a U may settle in several states, and this is the lowest that a search found in this cell."]}}